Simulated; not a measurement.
{"formula": "Sr3B6O11F2", "space_group": "P2_1", "property": "point defect", "of": {"defect": "Li on Sr's site", "site": ["Sr", "2a", 0.0192, 0, 0.2369]}, "method": {"name": "r²SCAN supercell at one k-point, searched from several starting structures in PBEsol, corrected for its size, and set against HSE06's band edges", "program": "VASP 6.6.1, with our DFT code for the band edges and the permittivity, and pydefect 0.10.1 for the correction", "known_error": "Twenty-four acceptors' levels were 0.26 eV from measured ones on average, and mostly too deep, and localised holes were up to 0.8 eV too deep; formation energies were 0.5 eV off for Schottky and Frenkel pairs, nearly all in halides, and a like calculation of neutral oxygen vacancies was 0.8 eV off."}, "notes": ["The remaining notes are on the crystal's structure and ground state.", "The gap in r²SCAN is typically 20 to 30% too narrow, by our tests."], "caution": "Some of these results are doubtful; see the notes after them.", "structure": {"cell": {"a": 6.386, "b": 8.251, "c": 9.391, "beta": 101.55}, "sites": [["Sr", "2a", 0.0192, 0, 0.2369], ["Sr", "2a", 0.4354, 0.6391, 0.4683], ["Sr", "2a", 0.4536, 0.1555, 0.9474], ["B", "2a", 0.0094, 0.3154, 0.4439], ["B", "2a", 0.0698, 0.6382, 0.1436], ["B", "2a", 0.1044, 0.8607, 0.9369], ["B", "2a", 0.1078, 0.0988, 0.6272], ["B", "2a", 0.27, 0.3782, 0.2101], ["B", "2a", 0.3289, 0.8543, 0.7334], ["O", "2a", 0.0135, 0.1935, 0.7277], ["O", "2a", 0.0518, 0.4772, 0.4487], ["O", "2a", 0.0779, 0.0367, 0.9571], ["O", "2a", 0.0881, 0.292, 0.1628], ["O", "2a", 0.136, 0.7843, 0.079], ["O", "2a", 0.1622, 0.2111, 0.5148], ["O", "2a", 0.1809, 0.7518, 0.6281], ["O", "2a", 0.2726, 0.5435, 0.2003], ["O", "2a", 0.2959, 0.8265, 0.8785], ["O", "2a", 0.3075, 0.0237, 0.692], ["O", "2a", 0.4518, 0.295, 0.2727], ["F", "2a", 0.3357, 0.4404, 0.9021], ["F", "2a", 0.3722, 0.9209, 0.3884]], "relaxed_in": "r²SCAN", "starting_structure": "a measured one from the Crystallography Open Database"}, "values": {"host_band_gap_eV": 7.24, "stable_charges": [0, -1], "further_charges_may_be_stable": true, "transition_levels": [{"charges": "0/-1", "above_valence_band_eV": 1.8, "below_conduction_band_eV": 5.45, "kind": "hole localised at the defect"}], "formation_energy_with_fermi_level_at_valence_band_top_eV": {"0": 2.12, "-1": 3.92}, "formation_energy_with_fermi_level_in_mid_gap_eV": 0.29, "growth_for_these_energies": {"favours_the_defect": "most", "chemical_potentials_from_elements_at_0_K_eV": {"Li": -3.06, "Sr": -6.16}, "in_equilibrium_with": ["O₂ gas at 1000 K and 1 bar", "solid SrF₂ from the Materials Project", "solid SrB₄O₇ from the Materials Project", "solid LiF from the Materials Project"]}, "unpaired_electrons": {"0": 1, "-1": 0}, "capture_of_a_carrier": {"charge_before": 0, "captures": "electron", "zero_phonon_line_eV": 5.45, "relaxation_energy_eV": 1.61, "mean_phonon_energy_meV": 101, "huang_rhys_factor": null, "classical_barrier_to_nonradiative_capture_eV": 2.27, "emission_peak_if_radiative_eV": 3.83, "emission_width_at_300_K_eV": 0.97}}, "ground_state": {"method": "r²SCAN", "program": "our DFT code", "energy_above_hull_meV_per_atom": 0, "magnetic_order": "none"}, "notes_on_the_results": {"notes": ["Charges from +1 to −1 were calculated, in a supercell of 88 atoms whose images lie 10.2 Å apart. There, at one mean-value k-point, away from Γ, VASP relaxed ten defect structures with PBEsol, and then, with r²SCAN, the best at each charge that the defect held. A relaxation stops, often at its first step in the second functional, once it is predicted to gain under 4 meV more in the first or 8 meV in the second, and that gain is counted. One that runs out of steps may have up to 50 meV left. The size correction (after Kumagai and Oba) uses a static permittivity of 7.3 to 8.6 by axis. Of three sites it is on the one that is lowest at a charge of −1, by 0.14 and 0.15 eV in PBEsol. Its other charges were started only there, and on another site its levels may differ.", "Aligned by the mean electrostatic potential, HSE06's valence-band top lies 0.88 eV below r²SCAN's, and its conduction-band bottom 0.27 eV above r²SCAN's, whose gap is 6.10 eV with the supercell's settings. Unless it is said below, a deep level stays put while those edges move, so its depth changes by that edge's shift.", "At the level (0/−1) the hole is localised on a pair of O that were 2.47 Å apart. Its energy is taken from the orbital that it empties, in the distorted cell with that orbital filled, since r²SCAN would spread it out, and moves with the valence-band top from r²SCAN to HSE06. It isn't known whether the defect can turn positive, since no starting structure put a second hole into the first one's distortion.", "At a charge of −1, it has 1 F at 1.86 Å and 3 O at 1.97 to 2.47 Å, where Sr had 2 F at 2.43 to 2.50 Å and 5 O at 2.52 to 2.86 Å (of which 2 O are now 3.00 to 3.48 Å away and 1 F is now 3.28 Å away), and lies 0.8 Å off the site. At a charge of 0 the defect has the localised hole. It is shared by two O, which close from 2.47 to 2.21 Å and hold 57% and 29% of its orbital.", "At a charge of 0 the defect can capture an electron from the conduction-band bottom, which frees 5.45 eV. The atoms then move, by 3.7 amu^½ Å in mass-weighted distance, and give 1.61 eV to phonons, so the emission peaks at 3.83 eV. Of that relaxation, 0.45 eV is the correction for the cell's size, mostly for the ions' polarisation beyond it. The motion and its forces are only those within the cell. By the forces that set off that motion, the phonons' mean energy is 101 meV, and so the Huang–Rhys factor is 16. That makes the band 0.95 eV wide at half its height in the cold, and 0.97 eV at 300 K. The two states' parabolas cross 2.3 eV up, which is the classical barrier to capture without light. Any error in HSE06's gap passes into these energies. Stiff modes rule the phonons' mean energy, and far softer ones the atoms' motion, so that Huang–Rhys factor can't be trusted. The electron is taken from its band's edge, though by this method it first traps itself in this crystal, by perhaps 1.57 eV, which would lower the zero-phonon line by as much. In our tests in GaN, this method's emission peaks were 0.15 to 0.9 eV too low.", "By this method a hole also traps itself in the perfect crystal, by 1.10 eV, so no more than the rest of its depth binds it to the defect.", "F₂ and O₂ are taken as no richer than at 1000 K and 1 bar, and all else is at 0 K. With the Fermi level less than 3.33 eV below the conduction-band bottom its energy is below zero, so it would form until it had pushed the Fermi level back.", "Only the nearest neighbours are listed, so longer bonds may be left out. HSE06 often makes so wide a gap too narrow, by a few tenths of an eV or, in the widest, by over 2 eV, so levels may lie further from one edge or both than is given, and one just inside the true gap may be missed. The edges' error also passes into the formation energies of charged states, and of those with a shallow or localised carrier."]}, "run_times": {"this_property": ["Our DFT code, r²SCAN single point (44 atoms, 24 k-points): 37 s on 4 vCPUs (Intel Xeon 6975P-C).", "Our DFT code, HSE06 single point (44 atoms, 12 k-points): 64 s on 16 vCPUs (AMD EPYC).", "Our DFT code, r²SCAN single point with band energies (44 atoms, 36 k-points, bands at 4 k-points): 10 s on 16 vCPUs (AMD EPYC).", "Our DFT code, r²SCAN DFPT Γ-point phonons, permittivity and Born charges with their ground state (44 atoms, 24 k-points, further k-points of its own for the field's response): 3.6 min on 16 vCPUs (AMD EPYC).", "pydefect, finite-size charge corrections, 19 runs: 2 to 3 s each on 4 vCPUs, summing to 41 s.", "Its runs, timed or not, include those on the perfect crystal, and any on an element, but not those behind its hull of competing phases."]}}